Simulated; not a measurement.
{"formula": "Ni3Rh4", "space_group": "Immm", "property": "magnetocrystalline anisotropy and orbital moments", "method": {"name": "r²SCAN with spin–orbit coupling, in the projected form, by second variation, summed by tetrahedra", "program": "dft", "known_error": "On 20 ferromagnetic metals in our tests, given their measured structures and orders, it had the measured easy direction for 16 and the anisotropy constant within a factor of two for 10, but another order can reverse its sign. r²SCAN has no unique form for spins that can tilt. On 60 random magnets with small cells, in the DFT code but with smearing, older PAW data and coarser k-meshes, the spin–orbit part in its multicollinear form, which we trust less, differed from the projected form's by a median of 21%, and had the other sign for 6. In the projected form, second variation came within 10% of self-consistent runs for 56 of the 58 of those that had both."}, "notes": ["The anisotropy field is 2K/M, the magnetic hardness is √(K/μ₀M²), and the bound on the energy product is for a coercivity as large as that field.", "The anisotropy is for 0 K, and includes the dipolar energy. We haven't tested the orbital moments against measurements.", "An element's sites are numbered as they come in the structure.", "The remaining notes are on the crystal's structure and ground state.", "r²SCAN can give a metal moments that are too large, or that the real one lacks, and can choose the wrong order."], "caution": "The crystal's structure or ground state is in some doubt; see the notes after the results.", "structure": {"cell": {"a": 2.635, "b": 3.674, "c": 18.327}, "sites": [["Ni", "2a", 0, 0, 0], ["Ni", "4i", 0, 0, 0.1396], ["Rh", "4i", 0, 0, 0.2859], ["Rh", "4i", 0, 0, 0.4286]], "relaxed_in": "r²SCAN", "starting_structure": "a calculated one from the Alexandria database"}, "values": {"anisotropy_constant_MJ_per_m3": 2.57, "anisotropy_energy_meV_per_magnetic_atom": 0.2, "easy_axis": "b", "hard_axis": "c", "direction_is_clear_of_the_k_point_error": true, "anisotropy_field_T": 8.0, "magnetic_hardness_parameter": 2.21, "bound_on_the_energy_product_kJ_per_m3": 131, "spin_magnetisation_T": 0.81, "orbital_moments_μB": {"spins along b": {"Ni1": 0.071, "Ni2": 0.066, "Rh1": 0.048, "Rh2": 0.071}, "spins along a": {"Ni1": 0.061, "Ni2": 0.054, "Rh1": 0.049, "Rh2": 0.076}}}, "ground_state": {"method": "r²SCAN", "program": "dft", "energy_above_hull_meV_per_atom": 39, "magnetic_order": "ferromagnetic"}, "notes_on_the_results": {"notes": ["Spin–orbit coupling is added to the collinear state by second variation. In r²SCAN the spin moments within atomic spheres are Ni1 1.06, Ni2 1.02, Rh1 0.74, Rh2 0.96 μB. The magnetic atoms are taken to be those of Ni1, Ni2, Rh1 and Rh2.", "The easiest direction is b. Spins along a cost 0.203 meV per magnetic atom more, and along c, the hardest, 0.234. The barrier between the first two is K = 2.57 MJ/m³, to within about 0.10 from the k-points and how they are summed.", "In meV per magnetic atom, the energy along a less that along b is made of +0.216 from spin–orbit coupling in second variation with smearing, −0.013 from removing the smearing and +0.000 from the dipolar fields between the atoms (without a sample's shape). Half the change in each element's spin–orbit energy is Ni −0.091, Rh +0.300. That splits what two elements cause together equally between them, and would add up to the first part if second order were exact.", "Orbital moments are means over a site's atoms, projected on orthogonalised (Löwdin) atomic orbitals, in second variation, and positive where parallel to the atom's spin.", "The dipolar part is summed over the spin density of the run without spin–orbit coupling. It leaves out each atom's field on itself, taking an atom to be all the points that lie nearest to it.", "In its projected form, r²SCAN sees the spin density only along the direction that is being tested, so a tilt of the spins away from that direction has no exchange field.", "The finest k-mesh has 10,584 points. The directions' energies are summed on it by tetrahedra, which have no smearing but converge more slowly with the k-mesh. The density, the spin and orbital moments and the elements' shares have a Gaussian smearing of 0.1 eV. The PAW data and the cutoff, of 528 eV, are the defaults of the DFT code.", "The remaining notes are on the crystal's structure and ground state.", "Another structure of this formula, one from Alexandria in space group Cm, lies 8 meV per atom below the crystal.", "The ground state leaves out spin–orbit coupling, which is strong on Rh, and can change or remove the moments, and with them the order and any gap."]}, "run_times": {"this_property": ["r²SCAN single point (7 atoms, 392 k-points, spin-polarised): 31 s on 4 vCPUs (Intel Xeon).", "NumPy and SciPy, dipolar sum over the spin density: 4 s on 4 vCPUs (Intel Xeon).", "r²SCAN single point with force-theorem magnetic anisotropy, continued from the converged state, 3 runs (7 atoms, 392 k-points, spin-polarised): from 70 s to 8.2 min (10,584-point k-mesh for the non-self-consistent bands) on 4 vCPUs (Intel Xeon), summing to 14 min.", "Together these used 56 vCPU-minutes."]}}